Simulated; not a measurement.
{"formula": "La2Pd2AsP", "space_group": "P-6m2", "property": "band gap", "method": {"name": "HSE06, without phonons or spin–orbit coupling", "program": "dft", "known_error": "In our tests HSE06 closed several narrow gaps, of up to 0.3 eV, and an optical one of 0.75 eV. A zero can also be false where the real crystal has a lower symmetry."}, "values": {"band_gap_eV": 0.0}, "structure": {"cell": {"a": 4.346, "c": 7.994}, "sites": [["La", "2g", 0, 0, 0.2465], ["Pd", "1c", "1/3", "2/3", 0], ["Pd", "1f", "2/3", "1/3", 0.5], ["As", "1d", "1/3", "2/3", 0.5], ["P", "1e", "2/3", "1/3", 0]], "relaxed_in": "r²SCAN", "starting_structure": "a calculated one from the Open Quantum Materials Database"}, "ground_state": {"method": "r²SCAN", "program": "dft", "energy_above_hull_meV_per_atom": 7, "band_gap_eV": 0.0, "magnetic_order": "none"}, "notes_on_the_results": {"notes": ["The valence and conduction bands overlap, by at least 0.50 eV."]}, "run_times": {"this_property": ["HSE06 single point with band energies (6 atoms, 144 k-points, bands at 2 k-points): 29 s on 16 vCPUs (AMD EPYC)."]}}